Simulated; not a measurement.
{"formula": "ErRh3B", "space_group": "Pm-3m", "property": "orbital make-up of the electronic states", "method": {"name": "r²SCAN, with Löwdin's projections of the states", "program": "our DFT code", "known_error": "In our tests on 61 crystals, our DFT code and VASP agreed within 0.05 eV on a centre and 1 point on a share nine times in ten, but another choice of orbitals often changes a share by 10 to 60% of itself, and typically moves a centre by 0.1 eV, or by 0.3 for an early metal's d and 0.7 for a metal's p."}, "notes": ["Our DFT code projects the states on free atoms' orbitals, made orthogonal by Löwdin's method, and our own script averages over energy, so counts and shares are approximate.", "A shell's centre is the mean energy of the middle 80% of its filled states, over all its element's atoms, and its marks are the means around their 10% and 90% points. Its count includes its share of the bonds, so a formally empty shell has one too.", "Energies are from the Fermi level, and states are counted down to −12 eV, or −17 for Er 5d and B 2p. A shell may have gaps between its marks, so its centre is a mean and needn't be a level. Weight in a distant band can pull a mark far out, and the centre too.", "Densities of states are of both spins, and are converged to about 5%, except beside narrow peaks and in dips. Those at the Fermi level are averaged over about 0.1 eV, so beside a steep edge they take in its tail.", "The rest of the states lies in shells that aren't named, such as most elements' outer s, or in no orbital, as between the atoms. Most metals' empty p shells aren't projected on, so their neighbours' counts and shares take in part of that weight.", "The d shell of Er is wide enough to take in part of the neighbours' states, so its weight in the filled states and at the Fermi level can be too high.", "The remaining notes are on the crystal's structure and ground state.", "Er is calculated as trivalent, with its 4f electrons held in the core, so their moment and levels are left out. Its PAW file is pslibrary's, regenerated with an added f projector that was set by agreement with VASP."], "caution": "The crystal's structure or ground state is in some doubt; see the notes after the results.", "structure": {"cell": {"a": 4.152}, "sites": [["Er", "1a", 0, 0, 0], ["Rh", "3c", 0, 0.5, 0.5], ["B", "1b", 0.5, 0.5, 0.5]], "relaxed_in": "r²SCAN", "starting_structure": "a measured one from the Crystallography Open Database"}, "values": {"filled_shells": {"Er 5d": {"electrons_per_atom": 1.9, "centre_eV": -2.69, "lower_mark_eV": -4.9, "upper_mark_eV": -0.9}, "Rh 4d": {"electrons_per_atom": 8.3, "centre_eV": -2.61, "lower_mark_eV": -5.0, "upper_mark_eV": -0.9}, "B 2p": {"electrons_per_atom": 2.4, "centre_eV": -4.43, "lower_mark_eV": -6.2, "upper_mark_eV": -1.3}}, "states_at_the_fermi_level_per_eV_per_atom": 0.62, "mean_states_per_eV_per_atom_in_ranges_from_the_fermi_level": {"−1.5 to 0 eV": 0.99, "−0.3 to 0 eV": 0.6, "0 to 0.3 eV": 0.5, "0 to 1.5 eV": 0.17}, "shares_at_the_fermi_level_percent": {"Rh 4d": 94, "Er 5d": 2, "B 2p": 1, "the rest": 4}, "states_at_the_fermi_level_per_eV_per_atom_of_its_element": {"Er 5d": 0.057, "Rh 4d": 0.96, "B 2p": 0.022}}, "ground_state": {"method": "r²SCAN", "program": "our DFT code", "energy_above_hull_meV_per_atom": 0, "magnetic_order_without_4f_moments": "ferromagnetic", "kind_of_order_is_decided_in_this_method": false}, "notes_on_the_results": {"notes": ["Within 1.5 eV of the Fermi level the density of states, per eV and atom and averaged over about 0.1 eV, is highest (1.89) at −1.40 eV. Within 1.5 eV of the Fermi level it is lowest (0.028) at +0.65 eV.", "The remaining notes are on the crystal's structure and ground state.", "The magnetic order is undecided, since the lowest states are too close to rank with confidence. DFT often gives a metal weak moments, outside its 4f shells, that the real one lacks, so this one's may not be real."]}, "run_times": {"this_property": ["Our DFT code, r²SCAN single point with density of states, 3 runs (5 atoms, 16×16×16 k-mesh for the density of states, spin-polarised): from 51 s (13×13×13 k-mesh) to 90 s (9×9×9 k-mesh) on 4 vCPUs (AMD EPYC), summing to 3.4 min."]}}